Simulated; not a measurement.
{"formula": "MgCdSeS", "space_group": "P3m1", "property": "effective masses", "method": {"name": "r²SCAN+rVV10 without spin–orbit coupling or phonons, as the bare bands' conductivity masses, averaged over each edge's carriers at 300 K", "program": "The DFT code and BoltzTraP2 26.3.1", "known_error": "In our tests against HSE06 with spin–orbit coupling, r²SCAN's mean masses were 8% off for the electrons of 12 semiconductors and 13% off for the holes of nine, which were mostly too light."}, "notes": ["A carrier's mass is the harmonic mean over directions.", "The distance to the next band is the least at one k-point, among the states within 0.1 eV of the edge.", "Spin–orbit coupling splits a degenerate valence top, and can make the holes' density-of-states mass lighter.", "The remaining notes are on the crystal's structure and ground state.", "The gap in r²SCAN+rVV10 is typically 20 to 30% too narrow, by our tests."], "values": {"electron_mass_mₑ": 0.19, "electron_masses_by_direction_mₑ": {"in the ab plane": 0.19, "along c": 0.2}, "electron_density_of_states_mass_mₑ": 0.18, "effective_density_of_conduction_states_at_300_K_per_cm3": 2e+18, "conduction_bottom_at": "Γ", "distance_to_the_next_conduction_band_eV": 1.63, "hole_mass_mₑ": 1.0, "hole_masses_by_direction_mₑ": {"in the ab plane": 0.7, "along c": 6.5}, "hole_density_of_states_mass_mₑ": 2.2, "effective_density_of_valence_states_at_300_K_per_cm3": 8e+19, "valence_top_at": "Γ", "distance_to_the_next_valence_band_eV": 0.0}, "structure": {"cell": {"a": 4.158, "c": 6.79}, "sites": [["Mg", "1a", 0, 0, 0], ["Cd", "1b", "1/3", "2/3", 0.4708], ["Se", "1a", 0, 0, 0.6208], ["S", "1b", "1/3", "2/3", 0.0972]], "relaxed_in": "r²SCAN+rVV10", "starting_structure": "a calculated one from the Open Quantum Materials Database"}, "ground_state": {"method": "r²SCAN+rVV10", "program": "dft", "energy_above_hull_meV_per_atom": 64, "magnetic_order": "none"}, "notes_on_the_results": {"notes": ["Two bands meet at the valence top."]}, "run_times": {"this_property": ["r²SCAN+rVV10 single point with band energies, 6 runs (4 atoms, 144 k-points): from 6 s (bands at 72 k-points) to 15 s (bands at 320 k-points) on 4 vCPUs (AMD EPYC), summing to 62 s.", "BoltzTraP2, band interpolation and Boltzmann transport (4 atoms, 3 bands, 404 irreducible k-points): 33 s on 4 vCPUs (AMD EPYC).", "Together these used 6.3 vCPU-minutes."]}}